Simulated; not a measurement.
{"formula": "TlMnInI4", "space_group": "P2_1/m", "property": "orbital make-up of the electronic states", "method": {"name": "r²SCAN+U+rVV10 (U = 1.7 eV on Mn), with Löwdin's projections of the states", "program": "our DFT code", "known_error": "In our tests on eleven compounds of Cr to Ni, VASP's U, which acts on other orbitals than our DFT code's, gave the d states 1 to 9 points more of the valence edge, in one made the lowest empty state another band's, and moved the d states' centre up by up to 0.4 eV and the anion's p down by up to 0.6 in the five where those were compared, while another choice of orbitals often changes a share by 10 to 60% of itself."}, "notes": ["Our DFT code projects the states on free atoms' orbitals, made orthogonal by Löwdin's method, and our own script averages over energy, so counts and shares are approximate.", "A shell's centre is the mean energy of the middle 80% of its filled states, over all its element's atoms, and its marks are the means around their 10% and 90% points. Its count includes its share of the bonds, so a formally empty shell has one too.", "Energies are from the valence-band top, and states are counted down to −12 eV, or −17 for Tl 6s, Tl 6p, In 5s, In 5p and I 5p. A shell may have gaps between its marks, so its centre is a mean and needn't be a level. Weight in a distant band can pull a mark far out, and the centre too.", "The U lowers the filled states of the shell that it acts on and raises the empty ones, so these figures depend on its size.", "The shares of the highest filled and the lowest empty state are means over any states that are degenerate with them. Those within 0.3 eV can differ, since a flatter band nearby can outweigh that state.", "The rest of the states lies in shells that aren't named, such as most elements' outer s, or in no orbital, as between the atoms. Most metals' empty p shells aren't projected on, so their neighbours' counts and shares take in part of that weight.", "These states are calculated without spin–orbit coupling, which would split I 5p, In 5p and Tl 6p.", "The remaining notes are on the crystal's structure and ground state.", "In our tests on five chlorides and bromides, the gap in r²SCAN with a U was up to 1.5 eV too narrow.", "With spin–orbit coupling a gap in r²SCAN+U+rVV10 is usually too narrow, so it needn't be nearer the real one than the gap without.", "r²SCAN+U+rVV10 can choose the wrong magnetic order, or give one to a crystal that really has none."], "structure": {"cell": {"a": 7.826, "b": 7.954, "c": 9.307, "beta": 107.4}, "sites": [["Tl", "2e", 0.2322, 0.25, 0.0575], ["Mn", "2e", 0.771, 0.25, 0.1959], ["In", "2e", 0.2359, 0.25, 0.5588], ["I", "2e", 0.5772, 0.25, 0.3913], ["I", "2e", 0.5848, 0.25, 0.9008], ["I", "4f", -0.0111, 0.0073, 0.7392]], "relaxed_in": "r²SCAN+U+rVV10 (U = 1.7 eV on Mn)", "starting_structure": "a calculated one from the Alexandria database"}, "values": {"filled_shells": {"Tl 6s": {"electrons_per_atom": 2.0, "centre_eV": -4.33, "lower_mark_eV": -5.2, "upper_mark_eV": -0.9}, "Tl 6p": {"electrons_per_atom": 1.0, "centre_eV": null, "lower_mark_eV": null, "upper_mark_eV": -1.2}, "Mn 3d": {"electrons_per_atom": 5.3, "centre_eV": -3.96, "lower_mark_eV": -4.5, "upper_mark_eV": -1.7}, "In 5s": {"electrons_per_atom": 2.0, "centre_eV": -2.68, "lower_mark_eV": -4.6, "upper_mark_eV": -0.3}, "In 5p": {"electrons_per_atom": 0.9, "centre_eV": null, "lower_mark_eV": null, "upper_mark_eV": -1.3}, "I 5p": {"electrons_per_atom": 5.4, "centre_eV": -1.88, "lower_mark_eV": -3.8, "upper_mark_eV": -0.7}}, "shares_within_0.3_eV_of_the_valence_band_top_percent": {"I 5p": 62, "In 5s": 26, "Tl 6s": 4, "Mn 3d": 4, "Tl 6p": 1, "In 5p": 1, "the rest": 2}, "shares_within_0.3_eV_of_the_conduction_band_bottom_percent": {"In 5p": 32, "Mn 3d": 28, "Tl 6p": 20, "I 5p": 6, "the rest": 14}, "shares_of_the_highest_filled_state_percent": {"I 5p": 62, "In 5s": 24, "Tl 6s": 9, "Mn 3d": 4, "the rest": 1}, "shares_of_the_lowest_empty_state_percent": {"In 5p": 37, "Tl 6p": 22, "Mn 3d": 14, "I 5p": 6, "the rest": 22}}, "ground_state": {"method": "r²SCAN+U+rVV10", "program": "our DFT code", "energy_above_hull_meV_per_atom": 45, "magnetic_order": "antiferromagnetic"}, "notes_on_the_results": {"notes": ["Part of Tl 6p lies far down, among the s bands, which pull its lower mark down to −12.2 eV, and can pull its centre too, which comes out at −3.68 eV, so neither is given as a value.", "Part of In 5p lies far down, among the s bands, which pull its lower mark down to −12.2 eV, and can pull its centre too, which comes out at −3.86 eV, so neither is given as a value."]}, "run_times": {"this_property": ["Our DFT code, r²SCAN+U+rVV10 single point with density of states (14 atoms, 48 k-points, 392-point k-mesh for the density of states, spin-polarised): 8.1 min on 16 vCPUs (Intel Xeon)."]}}